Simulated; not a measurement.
{"formula": "Ni2PdPt", "space_group": "Cmmm", "property": "plasma frequency and Fermi velocity", "method": {"name": "r²SCAN", "program": "The DFT code and BoltzTraP2 26.3.1", "known_error": "In our tests on 28 metals, its plasma frequencies missed the measured ones by 13% in the median and were mostly too high, most of all in the magnets Fe and FeSn, at 1.7 and 2.6 times the measured."}, "notes": ["BoltzTraP2 interpolated the bands from 595 irreducible k-points. The sums over the Fermi surface are at 300 K, without spin–orbit coupling. The plasma frequency is Drude's, unscreened. All electrons are taken to have one mean free path λ, which isn't calculated. Correlations that make electrons heavier are left out.", "These are the figures of the magnetic order that is given, and can change much with that order.", "The remaining notes are on the crystal's structure and ground state.", "r²SCAN can give a metal moments that are too large, or that the real one lacks, and can choose the wrong order."], "values": {"plasma_frequency_eV": 5.99, "rms_fermi_velocity_1e5_m_per_s": 4.43, "resistivity_times_mean_free_path_1e-16_ohm_m2": 7.35, "lowest_plasma_frequency_eV": 5.48, "highest_plasma_frequency_eV": 6.86, "resistivity_times_mean_free_path_along_best_axis_1e-16_ohm_m2": 5.73, "resistivity_times_mean_free_path_along_worst_axis_1e-16_ohm_m2": 8.65, "spin_polarisation_of_current_percent": 23}, "structure": {"cell": {"a": 5.409, "b": 7.162, "c": 2.696}, "sites": [["Ni", "4e", 0.25, 0.25, 0], ["Pd", "2c", 0.5, 0, 0.5], ["Pt", "2d", 0, 0, 0.5]], "relaxed_in": "r²SCAN", "starting_structure": "a calculated one from the Alexandria database"}, "ground_state": {"method": "r²SCAN", "program": "dft", "energy_above_hull_meV_per_atom": 18, "magnetic_order": "ferromagnetic"}, "notes_on_the_results": {"notes": ["The plasma frequency is 6.86 eV along c, 5.53 along b and 5.48 along a, with a root mean square of 5.99.", "The resistivity times λ is 5.73 × 10⁻¹⁶ Ω m² along c, 8.49 along a and 8.65 along b, with a harmonic mean of 7.35.", "The mean plasma frequency is 4.70 eV for the majority spin and 3.71 eV for the minority spin, which add in squares. In these sums the two spins have 0.18 and 0.74 states per eV and atom, with root-mean-square velocities of 7.94 and 3.05 × 10⁵ m/s. With one relaxation time, the current's spin polarisation is 23%, in favour of the majority spin."]}, "run_times": {"this_property": ["r²SCAN single point with band energies, 3 runs (4 atoms, 3,888 k-points, spin-polarised): from 21 s (bands at 320 k-points) to 25 s (bands at 595 k-points) on 16 vCPUs (AMD EPYC), summing to 68 s.", "BoltzTraP2, band interpolation and Boltzmann transport, 2 runs (4 atoms, 17 bands): 25 s (250 irreducible k-points) and 33 s (595 irreducible k-points) on 4 vCPUs (AMD EPYC).", "Together these used 22 vCPU-minutes."]}}